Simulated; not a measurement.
{"formula": "CsYbBr3", "space_group": "Pm-3m", "property": "phonon spectrum", "method": {"name": "harmonic phonons by finite displacements in r²SCAN+rVV10", "program": "Our DFT code for the forces and phonopy 4.13 for the interpolation, with our own scripts for the force constants and sums", "known_error": "In our tests of r²SCAN, 11 of 136 crystals with a measured structure had an imaginary mode, and in 7 crystals whose lowest mode was at 20i to 73i cm⁻¹, VASP's lay within 9 cm⁻¹ of it."}, "notes": ["The force constants are from frozen waves at 6 distinct wavevectors, on a superlattice that is at least 19 Å across.", "The LO–TO splitting is from Born charges and ε∞ found by perturbation theory in our DFT code with r²SCAN.", "The optical frequencies at Γ are without the shift of the longitudinal modes.", "The zone's boundary is listed only where a wave doubles the cell.", "The dispersion's lines are in the reciprocal axes of the conventional cell, and run from Γ up to the wave that doubles the primitive cell. A point with * is interpolated, which is least sure for the lowest branches, and can make a real mode imaginary. At ζ = 0 the longitudinal modes have their shift for that direction.", "A negative frequency is an imaginary one.", "The values leave out spin–orbit coupling.", "The remaining notes are on the crystal's structure and ground state.", "r²SCAN binds trivalent Yb too weakly, by about 0.6 eV for each Yb atom beyond its usual error, and divalent YbCl₂ by 0.4, in our tests against measurement.", "r²SCAN puts ytterbium's filled 4f states too high, so the real gap may be much wider than r²SCAN's.", "With spin–orbit coupling a gap in r²SCAN+rVV10 is usually too narrow, so it needn't be nearer the real one than the gap without."], "caution": "Some of these results are doubtful; see the notes after them.", "structure": {"cell": {"a": 5.651}, "sites": [["Cs", "1a", 0, 0, 0], ["Yb", "1b", 0.5, 0.5, 0.5], ["Br", "3c", 0, 0.5, 0.5]], "relaxed_in": "r²SCAN+rVV10", "starting_structure": "a calculated one from the Materials Project"}, "values": {"has_imaginary_modes": true, "most_imaginary_frequency_cm-1": -21, "most_imaginary_at": "R", "highest_frequency_cm-1": 189, "optical_frequencies_at_gamma_cm-1": [38, 38, 38, 43, 43, 43, 55, 55, 55, 172, 172, 172], "highest_longitudinal_frequency_at_gamma_cm-1": 189, "frequencies_at_zone_boundary_cm-1": {"R": [-21, -21, -21, 37, 37, 37, 73, 73, 73, 106, 106, 106, 153, 153, 182], "M": [-20, 33, 38, 38, 42, 51, 51, 52, 52, 76, 106, 106, 154, 171, 177], "X": [29, 29, 33, 33, 46, 49, 52, 52, 53, 53, 61, 108, 171, 171, 171]}, "dispersion_cm-1": {"(ζ, 0, 0)": {"ζ = 0": [0, 0, 0, 38, 38, 43, 43, 43, 43, 55, 55, 77, 172, 172, 189], "ζ = 1/8*": [10, 10, 23, 38, 38, 44, 44, 44, 49, 55, 55, 78, 172, 172, 188], "ζ = 1/4*": [18, 18, 37, 37, 37, 45, 46, 46, 55, 55, 60, 84, 171, 171, 183], "ζ = 3/8*": [25, 25, 35, 35, 46, 46, 50, 50, 54, 54, 62, 100, 171, 171, 176], "ζ = 1/2": [29, 29, 33, 33, 46, 49, 52, 52, 53, 53, 61, 108, 171, 171, 171]}, "(ζ, ζ, 0)": {"ζ = 0": [0, 0, 0, 38, 38, 43, 43, 43, 43, 55, 55, 77, 172, 172, 189], "ζ = 1/8*": [14, 21, 28, 38, 40, 42, 45, 46, 48, 55, 60, 78, 170, 171, 188], "ζ = 1/4": [26, 28, 36, 37, 38, 46, 48, 51, 55, 64, 78, 84, 165, 171, 185], "ζ = 3/8*": [4, 33, 37, 39, 39, 50, 51, 52, 53, 74, 98, 99, 158, 171, 180], "ζ = 1/2": [-20, 33, 38, 38, 42, 51, 51, 52, 52, 76, 106, 106, 154, 171, 177]}, "(ζ, ζ, ζ)": {"ζ = 0": [0, 0, 0, 38, 38, 43, 43, 43, 43, 55, 55, 77, 172, 172, 189], "ζ = 1/8*": [22, 22, 32, 40, 40, 40, 46, 48, 48, 60, 60, 78, 170, 170, 188], "ζ = 1/4*": [28, 29, 29, 36, 36, 38, 61, 61, 65, 77, 77, 84, 164, 164, 187], "ζ = 3/8*": [-9, 8, 8, 36, 36, 37, 70, 70, 72, 97, 97, 98, 157, 157, 184], "ζ = 1/2": [-21, -21, -21, 37, 37, 37, 73, 73, 73, 106, 106, 106, 153, 153, 182]}}, "density_of_states": {"bin_width_cm-1": 10, "percent_of_modes": [1, 2, 6, 22, 12, 10, 8, 6, 3, 2, 5, 0, 0, 0, 0, 3, 7, 4, 6], "percent_imaginary": 1.9}, "mean_frequency_cm-1": null, "zero_point_energy_meV_per_atom": null, "vibrational_entropy_J_per_K_mol_atoms": null, "isochoric_heat_capacity_J_per_K_mol_atoms": null}, "ground_state": {"method": "r²SCAN+rVV10", "program": "our DFT code", "energy_above_hull_meV_per_atom": 0, "magnetic_order": "none"}, "notes_on_the_results": {"notes": ["There are imaginary modes at 2 of the 6 wavevectors that were calculated. The lowest calculated mode is 21i cm⁻¹ at R. It has 100% of its kinetic energy on Br. Br moves furthest. So the crystal would probably distort at 0 K, unless zero-point motion prevents it. Heat can make such a structure stable, which harmonic phonons can't show.", "The sums over the modes don't count as values, since they need every mode to be real. With every imaginary mode, which is 1.9% of all, taken as a real one of the same size, the sums over the zone give a mean frequency of 75 cm⁻¹, a zero-point energy of 14.0 meV per atom, and at 298 K an entropy of 56.2 and a heat capacity of 24.5 J/(K·mol of atoms). The lowest gap in the spectrum runs from 108 to 153 cm⁻¹."]}, "run_times": {"this_property": ["Our DFT code, r²SCAN+rVV10 single point (5 atoms, 8×8×8 k-mesh): 20 s on 4 vCPUs (AMD EPYC).", "Our DFT code, r²SCAN+rVV10 single point, 15 runs: from 17 s (5 atoms, 8×8×8 k-mesh) to 75 s (20 atoms, 128 k-points) on 16 vCPUs (AMD EPYC), summing to 9.9 min.", "Our DFT code, r²SCAN DFPT permittivity and Born charges with their ground state (5 atoms, 128 k-points, 128-point k-mesh for the field's response in a reduced basis, 768-point k-mesh for the sum of the electric susceptibility): 1.7 min on 4 vCPUs (AMD EPYC).", "phonopy, phonon spectrum and thermal properties from given force constants (5 atoms): 2 s on 4 vCPUs (AMD EPYC).", "phonopy, phonon density of states from given force constants (5 atoms): 1 s on 4 vCPUs (Intel Xeon).", "phonopy, phonon dispersion from given force constants (5 atoms): 1 s on 4 vCPUs (Intel Xeon).", "Together these used 2.8 vCPU-hours."]}}